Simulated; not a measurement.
{"formula": "Sr2Pd4In3Ge", "space_group": "P-4m2", "property": "orbital make-up of the electronic states", "method": {"name": "r²SCAN, with Löwdin's projections of the states", "program": "our DFT code", "known_error": "In our tests on 61 crystals, our DFT code and VASP agreed within 0.05 eV on a centre and 1 point on a share nine times in ten, but another choice of orbitals often changes a share by 10 to 60% of itself, and typically moves a centre by 0.1 eV, or by 0.3 for an early metal's d and 0.7 for a metal's p."}, "notes": ["Our DFT code projects the states on free atoms' orbitals, made orthogonal by Löwdin's method, and our own script averages over energy, so counts and shares are approximate.", "A shell's centre is the mean energy of the middle 80% of its filled states, over all its element's atoms, and its marks are the means around their 10% and 90% points. Its count includes its share of the bonds, so a formally empty shell has one too.", "Energies are from the Fermi level, and states are counted down to −12 eV, or −17 for In 5s, In 5p, Ge 4s and Ge 4p. A shell may have gaps between its marks, so its centre is a mean and needn't be a level. Weight in a distant band can pull a mark far out, and the centre too.", "Densities of states are of both spins, and are converged to about 5%, except beside narrow peaks and in dips. Those at the Fermi level are averaged over about 0.1 eV, so beside a steep edge they take in its tail.", "The rest of the states lies in shells that aren't named, such as most elements' outer s, or in no orbital, as between the atoms. Most metals' empty p shells aren't projected on, so their neighbours' counts and shares take in part of that weight.", "The empty d shell of Sr is projected on for the shares, and not for the counts.", "The d shell of Sr is wide enough to take in part of the neighbours' states, so its weight at the Fermi level can be too high.", "These states are calculated without spin–orbit coupling, which would split In 5p."], "values": {"filled_shells": {"Pd 4d": {"electrons_per_atom": 9.4, "centre_eV": -3.11, "lower_mark_eV": -4.2, "upper_mark_eV": -2.1}, "In 5s": {"electrons_per_atom": 1.3, "centre_eV": -5.71, "lower_mark_eV": -7.2, "upper_mark_eV": -1.4}, "In 5p": {"electrons_per_atom": 2.2, "centre_eV": -2.48, "lower_mark_eV": -5.0, "upper_mark_eV": -0.3}, "Ge 4s": {"electrons_per_atom": 1.5, "centre_eV": -8.39, "lower_mark_eV": -9.6, "upper_mark_eV": -2.8}, "Ge 4p": {"electrons_per_atom": 3.0, "centre_eV": -2.65, "lower_mark_eV": -5.4, "upper_mark_eV": -0.4}}, "states_at_the_fermi_level_per_eV_per_atom": 0.47, "mean_states_per_eV_per_atom_in_ranges_from_the_fermi_level": {"−1.5 to 0 eV": 0.44, "−0.3 to 0 eV": 0.48, "0 to 0.3 eV": 0.43, "0 to 1.5 eV": 0.46}, "shares_at_the_fermi_level_percent": {"In 5p": 34, "Pd 4d": 19, "Sr 4d": 18, "Ge 4p": 14, "In 5s": 6, "Ge 4s": 1, "the rest": 8}, "states_at_the_fermi_level_per_eV_per_atom_of_its_element": {"Sr 4d": 0.43, "Pd 4d": 0.22, "In 5s": 0.09, "In 5p": 0.54, "Ge 4s": 0.047, "Ge 4p": 0.64}}, "structure": {"cell": {"a": 4.703, "c": 10.249}, "sites": [["Sr", "2g", 0, 0.5, 0.2467], ["Pd", "1a", 0, 0, 0], ["Pd", "1b", 0.5, 0.5, 0], ["Pd", "2g", 0, 0.5, 0.6157], ["In", "1c", 0.5, 0.5, 0.5], ["In", "2g", 0, 0.5, 0.8757], ["Ge", "1d", 0, 0, 0.5]], "relaxed_in": "r²SCAN", "starting_structure": "a calculated one from the Alexandria database"}, "ground_state": {"method": "r²SCAN", "program": "our DFT code", "energy_above_hull_meV_per_atom": 67, "magnetic_order": "none"}, "notes_on_the_results": {"notes": ["Within 1.5 eV of the Fermi level the density of states, per eV and atom and averaged over about 0.1 eV, is highest (0.55) at −0.65 eV. Within 1.5 eV of the Fermi level it is lowest (0.26) at −1.10 eV."]}, "run_times": {"this_property": ["Our DFT code, r²SCAN single point with density of states, 2 runs (10 atoms, 256 k-points, 1,372-point k-mesh for the density of states): 27 to 43 s each on 16 vCPUs (AMD EPYC).", "Of these, the runs added for the analysis of the shells (methods run: r²SCAN) used 11 vCPU-minutes.", "Of these, the runs added for the analysis of the Fermi level (methods run: r²SCAN) used 7.2 vCPU-minutes.", "A calculation may also rest on runs that weren't added for it."]}}